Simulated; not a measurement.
{"formula": "Cs5PbS4", "space_group": "Pmmn", "property": "magnetic ground state among collinear orders", "method": {"name": "r²SCAN+rVV10", "program": "dft", "known_error": "On insulators without a U in our tests, it told rightly whether a magnet has a net moment or is an antiferromagnet in 124 of 135, missed measured ordered moments by 0.4 μB on average, and gave an order to 9 of 22 that really have none. Its competing phases and elements may have used any of our builds. Put on one zero, their energies agreed within 0.13 meV per atom in nine of ten, but about one magnetic run in fifty ended in another state."}, "notes": ["The moments are spins alone, and a site's is that within a sphere whose radius is about 0.4 of its atom's shortest bond.", "A label such as S1 counts that element's sites, in the structure's order.", "The values leave out spin–orbit coupling.", "Without spin–orbit coupling, the gap in r²SCAN+rVV10 of a compound of Pb, Bi or Po can be far wider than the real one, as it is in PbTe and Bi₂Te₃."], "caution": "Some of these results are doubtful; see the notes after them.", "structure": {"origin_choice": 2, "cell": {"a": 9.93, "b": 10.669, "c": 8.299}, "sites": [["Cs", "2a", 0.25, 0.25, 0.1367], ["Cs", "8g", 0.0148, 0.5567, 0.2666], ["Pb", "2b", 0.25, 0.75, 0.7821], ["S", "4e", 0.25, 0.5404, 0.9624], ["S", "4f", 0.5214, 0.25, 0.3931]], "relaxed_in": "r²SCAN+rVV10", "starting_structure": "a calculated one from the Alexandria database"}, "values": {"magnetic_order": "antiferromagnetic", "kind_of_order_is_decided_in_this_method": true, "net_moment_μB_per_formula_unit": 0.0, "site_moments_μB": {"Pb": [0.11, -0.11], "S1": [0.13, -0.13], "S2": [0.14, -0.14]}, "list_of_orders": [{"order": "the ground state's order (spins opposed in half of the S1–S1 pairs at 5.11 Å, all of the S2–S2 pairs at 5.48 Å, all of the S1–S1 pairs at 6.16 Å and all of the S1–S2 pairs at 6.21 Å)", "energy_meV_per_magnetic_atom": -3.3}, {"order": "spins opposed in half of the S1–S1 pairs at 5.11 Å, none of the S2–S2 pairs at 5.48 Å, all of the S1–S1 pairs at 6.16 Å and all of the S1–S2 pairs at 6.21 Å", "energy_meV_per_magnetic_atom": -2.3}, {"order": "spins opposed in half of the S1–S1 pairs at 5.11 Å, all of the S2–S2 pairs at 5.48 Å, none of the S1–S1 pairs at 6.16 Å and all of the S1–S2 pairs at 6.21 Å", "energy_meV_per_magnetic_atom": -2.3}, {"order": "parallel spins", "energy_meV_per_magnetic_atom": 0}]}, "ground_state": {"method": "r²SCAN+rVV10", "program": "dft", "energy_above_hull_meV_per_atom": 101}, "notes_on_the_results": {"notes": ["By their coarse meshes of k-points, the list's energies can be several meV off.", "Spins are parallel out to 4.54 Å, and opposed in half of the S1–S1 pairs at 5.08 Å and in all of the S2–S2 pairs at 5.39 Å. Each spin is spread over several atoms or lies between them. The spin density's absolute value adds up to 1.06 μB per formula unit, and the moments within atomic spheres, without their signs, to 0.65. The state that counts as parallel spins has a net moment of 0.97 μB per formula unit.", "This is the lowest state found from 15 collinear starts. The list's distances and energies, per Pb or S atom, are from rougher runs with fewer k-points, on the structure relaxed from parallel spins. With the two compared states relaxed and with the full k-points, this state lies 3.7 meV per Pb or S atom below parallel spins. The list leaves out the starts that lost their opposed spins, or that were compared only on other k-points, and some higher states. In the list, the state at 0 is a metal.", "The ground state's band edges weren't searched for again with spin–orbit coupling, so its gap with that may be too wide."]}}